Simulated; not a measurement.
{"step": "CH3CH2CH2CH2* → CH3CH2CH2CH* + H*", "face": "Rh(100)", "about": "Part of a network of reactions for the thermal atomic layer deposition of Rh on itself. The slab was cut from the crystal at rev-vdW-DF2's lattice (a = 3.811 Å), and is 7.6 Å thick, with its lowest 60% of atoms held. In rev-vdW-DF2 its surface energy is 14% above that of the lowest face that was tried, (111). In rev-vdW-DF2's tests of this slab with Cl, CO and an adatom, a finer k-mesh than the energies' moved an energy of adsorption by up to 0.01 eV (0.6%), a wider cell (where the site was the same) by 0.007 eV (0.4%), and more held layers by 0.02 eV (1.1%), where the percentages are of those energies' mean size.", "method": "Plane-wave PAW DFT in our DFT code. rev-vdW-DF2 made the structures and vibrations, from starts that learned potentials proposed, and r²SCAN+rVV10, optB88-vdW and RPBE are single points on those structures. optB88-vdW is close kin to rev-vdW-DF2, so their agreement shows little, and RPBE has no dispersion, so it binds large fragments too weakly. A star marks what is adsorbed. Each fragment is alone in its cell on a clean face, where a film that grows is crowded and rough. Energies are electronic, with no zero-point energy unless they say so. The slab is Rh80, with its lowest 48 atoms held, in a cell of 1.16 nm² by 25 Å, with a dipole correction. Its k-mesh is 2×2 shifted for structures and 3×3 for energies, which are extrapolated from a Gaussian smearing of 0.2 eV. Each energy had a search for lower electronic states. rev-vdW-DF2's also tested for a magnet, and the other methods have spin only where it found one. Wavenumbers are with the slab held still, so by the reduced mass the stretch of a bond to one of its atoms is too low, by up to about half where that atom is much the lighter. Reactants and products are each at their lowest found, and apart, from runs that aren't among those timed here. Atoms count as bonded within 1.22 times the sum of their covalent radii plus 0.1 Å, and hollows of different stacking aren't told apart.", "search": "The learned potential PET-MAD began 18 scans and 40 guesses with the bonds half made, and refined the lowest, which it also tried at 24 other places. Another learned potential climbed from 32 copies of the lowest tops. DFT tried 4 of the lowest paths, and a lower one may exist. Moves between sites and conformers are taken to be faster than the step. One calculator jumped between all these structures, which is the likely cause of any warning on its trajectory's energy.", "known_errors": ["Against 15 barriers of small molecules on Ru, Rh, Ir and NiAl, derived from measurements (three are those of functionals that match molecular beams, one of them RPBE), the mean absolute error was 0.41 eV (46% of the mean size) in rev-vdW-DF2, 0.50 (55%) in r²SCAN+rVV10, 0.35 (39%) in optB88-vdW and 0.16 (18%) in RPBE. On average rev-vdW-DF2 put the 7 from the gas 0.56 eV (77%) too low, the 5 splittings on the surface 0.29 eV (31%) too low and the 3 recombinations 0.28 eV (22%) too high. In rev-vdW-DF2, 29 differences between them of over 0.2 eV (0.87 on average) were 58% off, and 86% had the right sign. So rev-vdW-DF2 missed our pass mark (0.2 eV and 25%, with differences under 50% off and 85% right in sign). RPBE met it. Trends between faces are barely tested. No measured case had a halogen, a precursor or a large ligand, or was on Mo or a silicide.", "A random 162 steps were searched again on PET-MAD alone, about three times as hard and from another seed. In rev-vdW-DF2 its top was over 0.1 eV lower (about 14% of a typical barrier) in 24, and that much higher in 11. Only 10 of the lower ones were converged saddles that lead to the products, and those were at most 0.5 eV lower.", "As a test of the program alone, VASP made r²SCAN+rVV10 single points on the same structures for 1099 steps of smaller fragments without spin. Its barriers differed from our DFT code's by a mean 0.004 eV (0.6% of their mean size), and by at most 0.03."], "outcome": "The top is a saddle that was converged on DFT's forces, with a negative curvature along its mode. DFT relaxations from its two sides gave the structures before and after it. Those could stop at 0.05 eV/Å, so either may be a shelf and no true minimum.", "top_above_the_reactants_eV": {"rev-vdW-DF2": 0.3, "r²SCAN+rVV10": 0.28, "optB88-vdW": 0.37, "RPBE": 0.25, "range": "0.12 eV, 40% of their mean size (0.09 eV without RPBE)"}, "reaction_energy_eV": {"rev-vdW-DF2": -0.3, "r²SCAN+rVV10": -0.43, "optB88-vdW": -0.15, "RPBE": -0.19, "range": "0.28 eV, 105% of their mean size (0.28 eV without RPBE)", "signs": "agree"}, "rates": {"about": "By transition-state theory, at kT/h over the highest in free energy of the top and the two sides, with no tunnelling, diffusion or count of equivalent paths. Where two fragments meet, a constant is per site, and is to be multiplied by both coverages. The adsorbate's atoms vibrate harmonically on a rigid slab, with imaginary modes and those under 50 cm⁻¹ raised to that, which understates the entropy of what is loosely bound.", "°C": [200, 300, 400], "forward": {"rev-vdW-DF2_zero_point_change_to_the_top_eV": -0.1, "rev-vdW-DF2_prefactor_over_the_top_at_300_°C_per_s": "7.6e+12", "log10_rate_constant_per_s": {"rev-vdW-DF2": [10.7, 11.1, 11.4], "r²SCAN+rVV10": [10.9, 11.3, 11.6], "optB88-vdW": [9.9, 10.5, 10.9], "RPBE": [11.2, 11.6, 11.8], "range": [1.3, 1.1, 0.9], "range_without_RPBE": [1.0, 0.8, 0.7]}}, "backward": {"rev-vdW-DF2_zero_point_change_to_the_top_eV": 0.07, "rev-vdW-DF2_prefactor_over_the_top_at_300_°C_per_s": "2.0e+13", "log10_rate_constant_per_s": {"rev-vdW-DF2": [6.2, 7.5, 8.4], "r²SCAN+rVV10": [5.0, 6.5, 7.5], "optB88-vdW": [7.0, 8.1, 8.9], "RPBE": [7.9, 8.8, 9.5], "range": [2.9, 2.3, 2.0], "range_without_RPBE": [2.0, 1.6, 1.4]}}}, "in_rev-vdW-DF2": {"apart": {"CH3CH2CH2CH2*": "C to 1 Rh", "CH3CH2CH2CH*": "C to 4 Rh; H to 2 Rh", "H*": "H to 2 Rh"}, "along_the_path": {"before": {"eV_against_the_top_on_the_structures_mesh": -0.28, "parting_C1–H2_Å": 1.16, "bonded": "C to 2 Rh; H to 1 Rh"}, "top": {"eV_against_the_top_on_the_structures_mesh": 0.0, "parting_C1–H2_Å": 1.61, "bonded": "C to 2 Rh; H to 1 Rh"}, "after": {"eV_against_the_top_on_the_structures_mesh": -0.55, "parting_C1–H2_Å": 2.81, "bonded": "C to 2 Rh; H to 2 Rh"}}, "at_the_top": {"bonds_to_the_slab_Å": {"C1–Rh(s)": [2.06, 2.12], "H2–Rh(s)": [1.61]}, "own_bonds_Å": {"C1–C4": 1.51, "C4–C7": 1.53, "C7–C10": 1.53}, "bader_charge_e": -0.13, "bader_charges_e": {"C1": -0.22, "C4": 0.03, "C7": 0.05, "C10": 0.03}, "work_function_eV": {"clean": 5.37, "with_it": 4.87}, "d_band_centre_of_the_bonded_atoms_when_clean_eV": -1.69, "largest_move_of_a_slab_atom_Å": 0.16, "wavenumbers_cm-1": "762i 27 40 78 95 186 201 244 282 393 462 555 714 822 872 910 995 1021 1043 1065 1164 1208 1244 1265 1308 1362 1378 1425 1445 1449 1916 2702 2886 2896 2910 2937 2942 2995 3012", "structure_Å": "C1 0.00 0.00 1.71; H2 -0.23 1.59 1.75; H3 -0.95 -0.17 2.25; C4 1.19 -0.15 2.65; H5 1.17 0.66 3.40; H6 2.14 -0.01 2.08; C7 1.22 -1.51 3.36; H8 0.33 -1.61 4.00; H9 1.15 -2.31 2.60; C10 2.49 -1.69 4.18; H11 2.58 -0.91 4.95; H12 3.38 -1.63 3.54; H13 2.50 -2.67 4.68; Rh(s) -0.03 1.44 0.16; Rh(s) -0.03 -1.24 0.07"}}, "run_times": ["a search for a fragment's poses with the learned potential PET-MAD (93 atoms): 632 s on 16 vCPUs (Intel Xeon).", "a search for a step's saddles with the learned potential PET-MAD (93 atoms): 724 s on 16 vCPUs (Intel Xeon).", "rev-vdW-DF2 search for a saddle and its ends in our DFT code, with the learned potential PET-MAD choosing the steps, 2 runs (93 atoms): 487 to 2,048 s each on 16 vCPUs (AMD EPYC, Intel Xeon).", "rev-vdW-DF2 relaxation of a slab in our DFT code (80 atoms): 67 s on 16 vCPUs (Intel Xeon).", "rev-vdW-DF2 single point on a slab in our DFT code, with a search for lower electronic states, 3 runs (80 to 93 atoms): 36 to 760 s each on 16 vCPUs (AMD EPYC, Intel Xeon).", "r²SCAN+rVV10 single point on a slab in our DFT code, with a search for lower electronic states, 2 runs (80 to 93 atoms): 157 to 300 s each on 16 vCPUs (AMD EPYC).", "optB88-vdW single point on a slab in our DFT code, with a search for lower electronic states, 2 runs (80 to 93 atoms): 129 to 149 s each on 16 vCPUs (Intel Xeon).", "RPBE single point on a slab in our DFT code, with a search for lower electronic states, 2 runs (80 to 93 atoms): 53 to 153 s each on 16 vCPUs (Intel Xeon).", "searches for saddles and their ends with a learned potential, and not DFT (93 atoms): 20 s on one shared H100.", "rev-vdW-DF2 force constants of an adsorbate by finite differences in our DFT code, 3 runs (93 atoms): 753 to 2,080 s each on 16 vCPUs (Intel Xeon)."]}